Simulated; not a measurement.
{"formula": "NbPd6Sb", "space_group": "P4/mmm", "property": "orbital make-up of the electronic states", "method": {"name": "r²SCAN, with Löwdin's projections of the states", "program": "our DFT code", "known_error": "In our tests on 61 crystals, our DFT code and VASP agreed within 0.05 eV on a centre and 1 point on a share nine times in ten, but another choice of orbitals often changes a share by 10 to 60% of itself, and typically moves a centre by 0.1 eV, or by 0.3 for an early metal's d and 0.7 for a metal's p."}, "notes": ["Our DFT code projects the states on free atoms' orbitals, made orthogonal by Löwdin's method, and our own script averages over energy, so counts and shares are approximate.", "A shell's centre is the mean energy of the middle 80% of its filled states, over all its element's atoms, and its marks are the means around their 10% and 90% points. Its count includes its share of the bonds, so a formally empty shell has one too.", "Energies are from the Fermi level, and states are counted down to −12 eV, or −17 for Nb 4d, Sb 5s and Sb 5p. A shell may have gaps between its marks, so its centre is a mean and needn't be a level. Weight in a distant band can pull a mark far out, and the centre too.", "Densities of states are of both spins, and are converged to about 5%, except beside narrow peaks and in dips. Those at the Fermi level are averaged over about 0.1 eV, so beside a steep edge they take in its tail.", "The rest of the states lies in shells that aren't named, such as most elements' outer s, or in no orbital, as between the atoms. Most metals' empty p shells aren't projected on, so their neighbours' counts and shares take in part of that weight.", "These states are calculated without spin–orbit coupling, which would split Sb 5p."], "values": {"filled_shells": {"Nb 4d": {"electrons_per_atom": 3.9, "centre_eV": -3.5, "lower_mark_eV": -5.7, "upper_mark_eV": -0.6}, "Pd 4d": {"electrons_per_atom": 9.3, "centre_eV": -3.4, "lower_mark_eV": -5.4, "upper_mark_eV": -1.5}, "Sb 5s": {"electrons_per_atom": 1.6, "centre_eV": -10.06, "lower_mark_eV": -11.5, "upper_mark_eV": -2.6}, "Sb 5p": {"electrons_per_atom": 3.3, "centre_eV": -4.35, "lower_mark_eV": -6.5, "upper_mark_eV": -0.4}}, "states_at_the_fermi_level_per_eV_per_atom": 0.6, "mean_states_per_eV_per_atom_in_ranges_from_the_fermi_level": {"−1.5 to 0 eV": 0.63, "−0.3 to 0 eV": 0.53, "0 to 0.3 eV": 0.54, "0 to 1.5 eV": 0.73}, "shares_at_the_fermi_level_percent": {"Pd 4d": 45, "Sb 5p": 24, "Nb 4d": 22, "the rest": 8}, "states_at_the_fermi_level_per_eV_per_atom_of_its_element": {"Nb 4d": 1.08, "Pd 4d": 0.37, "Sb 5s": 0.022, "Sb 5p": 1.18}}, "structure": {"cell": {"a": 3.97, "c": 8.034}, "sites": [["Nb", "1a", 0, 0, 0], ["Pd", "1c", 0.5, 0.5, 0], ["Pd", "1d", 0.5, 0.5, 0.5], ["Pd", "4i", 0, 0.5, 0.2362], ["Sb", "1b", 0, 0, 0.5]], "relaxed_in": "r²SCAN", "starting_structure": "a calculated one from the Alexandria database"}, "ground_state": {"method": "r²SCAN", "program": "our DFT code", "energy_above_hull_meV_per_atom": 50, "magnetic_order": "none"}, "notes_on_the_results": {"notes": ["Within 1.5 eV of the Fermi level the density of states, per eV and atom and averaged over about 0.1 eV, is highest (1.13) at −1.05 eV. Within 1.5 eV of the Fermi level it is lowest (0.28) at the upper end of that range."]}, "run_times": {"this_property": ["Our DFT code, r²SCAN single point with density of states (8 atoms, 405 k-points, 2,312-point k-mesh for the density of states): 15 s on 16 vCPUs (AMD EPYC)."]}}